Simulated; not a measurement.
{"formula": "Ba2LaIn2Sb4", "space_group": "C2/m", "property": "Bader charges", "method": {"name": "r²SCAN+rVV10, with Bader's analysis of the density", "program": "our DFT code", "known_error": "In our tests on over 100 crystals, our DFT code's and VASP's mean charges of an element differed by 0.01 e in the median, and by about 0.3 e at most, in perchlorates, where our DFT code's match a calculation with all the electrons."}, "notes": ["Sites are numbered by element in the order of the structure's list, and are given only where an element's atoms differ by 0.05 e or more.", "A Bader charge is not an oxidation state: in a salt it's usually smaller, and in an alloy it also counts how the atoms share the space.", "Our own script averages the atoms' charges, and gives any maximum of the density on a bond between two like atoms of a non-metal or metalloid to those atoms.", "Electrons between the atoms, as in an electride, count as an atom's unless the density has a maximum there.", "The values leave out spin–orbit coupling."], "values": {"mean_charges_e": {"Ba": 1.32, "La": 1.55, "In": 0.28, "Sb": -1.19}, "charges_of_unlike_sites_e": {"Sb1": -1.04, "Sb2": -1.33}, "mean_basin_volumes_Å3": {"Ba": 30.6, "La": 24.4, "In": 25.6, "Sb": 44.0}}, "structure": {"cell": {"a": 16.926, "b": 4.784, "c": 8.197, "beta": 109.47}, "sites": [["Ba", "4i", 0.1277, 0, 0.5701], ["La", "2a", 0, 0, 0], ["In", "4i", 0.3293, 0, 0.0058], ["Sb", "4i", 0.2087, 0, 0.2088], ["Sb", "4i", 0.4898, 0, 0.2654]], "relaxed_in": "r²SCAN+rVV10", "starting_structure": "a calculated one from the Alexandria database"}, "ground_state": {"method": "r²SCAN+rVV10", "program": "our DFT code", "energy_above_hull_meV_per_atom": 54, "magnetic_order": "none"}, "run_times": {"this_property": ["Our DFT code, r²SCAN+rVV10 single point with Bader charges (9 atoms, 300 k-points): 25 s on 16 vCPUs (AMD EPYC)."]}}